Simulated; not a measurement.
{"formula": "Sr2SnF8", "space_group": "C2/m", "property": "band gap", "method": {"name": "HSE06, without phonons or spin–orbit coupling, but for the values that name the coupling", "program": "dft"}, "notes": ["The change that spin–orbit coupling makes to the gap is from HSE06 made self-consistent with it."], "values": {"band_gap_eV": 6.85, "gap_type": "direct", "valence_top_at": "Γ", "conduction_bottom_at": "Γ", "least_direct_gap_eV": 6.85, "band_gap_with_spin_orbit_eV": 6.85, "least_direct_gap_with_spin_orbit_eV": 6.85}, "structure": {"cell": {"a": 10.153, "b": 7.664, "c": 4.724, "beta": 109.25}, "sites": [["Sr", "4i", 0.3398, 0, 0.6407], ["Sn", "2a", 0, 0, 0], ["F", "4i", 0.1185, 0, 0.7514], ["F", "4i", 0.4098, 0, 0.1911], ["F", "8j", 0.1285, 0.1781, 0.2549]], "relaxed_in": "r²SCAN", "starting_structure": "a calculated one from the Alexandria database"}, "ground_state": {"method": "r²SCAN", "program": "dft", "energy_above_hull_meV_per_atom": 8, "band_gap_eV": 5.47, "band_gap_with_spin_orbit_eV": 5.47, "magnetic_order": "none"}, "notes_on_the_results": {"on_the_method": {"known_error": "In our tests on 19 halides to which it gave over 6 eV, HSE06 was 2 eV narrower than the measured gap on average."}}, "run_times": {"this_property": ["HSE06 single point with band energies (11 atoms, 36 k-points, bands at 6 k-points): 19 s on 16 vCPUs (AMD EPYC).", "HSE06 single point (11 atoms, 30 k-points): 7 s on 16 vCPUs (AMD EPYC).", "HSE06+SOC single point (11 atoms, 30 k-points): 47 s on 16 vCPUs (AMD EPYC).", "Together these used 19 vCPU-minutes."]}}